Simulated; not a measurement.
{"formula": "La6CoRhIr2", "space_group": "R3", "property": "relaxed structure and formation energy", "method": {"name": "r²SCAN", "program": "our DFT code", "known_error": "On alloys and other crystals with few anions or none in our tests, it missed measured formation enthalpies by 0.05 eV per atom and volumes by 1.5% on average. Its competing phases and elements may have used any of our builds. Put on one zero, their energies agreed within 0.13 meV per atom in nine of ten, but about one magnetic run in fifty ended in another state."}, "notes": ["A learned potential took the relaxation's first steps, and DFT finished it. No distortion of lower symmetry was looked for, except any that an order of spins or orbitals brings, so the crystal may be unstable against one.", "The values with spin–orbit coupling rest on a further run, with no atom moved. All the others leave it out. In our tests on six compounds, our DFT code and VASP differed by 0.01 eV per atom on average in the coupling's effect on the formation energy.", "The hull is built from a list of measured and predicted phases of these elements, in the same method. Most of those were relaxed by a learned potential and then loosely by DFT, which in a few left the potential's cell as it was.", "In our tests the cohesive energies of 22 transition metals missed by 0.4 eV per atom on average, and a compound carries its elements' errors in proportion.", "The states at the Fermi level are averaged over about 0.1 eV.", "A label such as La1 counts that element's sites, in the structure's order.", "The formation energy is relative to double hcp La, ferromagnetic fcc Co (lower in r²SCAN than its usual form), fcc Rh and fcc Ir.", "Our list of phases has no other structure of this formula, so none was compared.", "r²SCAN puts the magnetic metals Cr, Fe and Co too low in energy beside many of their compounds, so one that has been made can seem unstable, most of all where that element is among its competing phases. In our tests, the formation energies of CoSb, Co₂P, Zr₂Co, HfCo₂, FeGe, FeSi and Cr₃Si lay about 0.1 to 0.2 eV per atom above measured ones, but those of Pt's alloys with Cr or Fe (CrPt₃, FePt, FePt₃ and Fe₃Pt) lay about as far below."], "values": {"formation_energy_eV_per_atom": -0.509, "energy_above_hull_meV_per_atom": 87, "cohesive_energy_eV_per_atom": 5.31, "band_gap_eV": 0.0, "states_at_fermi_level_per_eV_per_atom": 0.48, "unenhanced_sommerfeld_coefficient_mJ_per_K2_per_mol_of_atoms": 1.14, "density_g_per_cm3": 7.89, "volume_Å3_per_atom": 29.04, "magnetic_order": "none", "formation_energy_with_spin_orbit_eV_per_atom": -0.489, "band_gap_with_spin_orbit_eV": 0.0, "states_at_fermi_level_with_spin_orbit_per_eV_per_atom": 0.48, "dimensions_of_bonding": 3, "is_polar": true, "nearest_neighbours_Å": {"La–Co": 2.78, "La–Ir": 2.87, "La–Rh": 2.9}, "neighbours": {"La1": "1 Co at 2.78 Å, 2 Ir at 2.88 and 2.94 Å, 1 Rh at 2.95 Å and 12 La at 3.98 to 4.17 Å", "La2": "2 Ir at 2.87 and 2.93 Å, 1 Rh at 2.90 Å, 1 Co at 2.92 Å and 12 La at 3.98 to 4.20 Å", "Co": "6 La (3 at 2.78 and 3 at 2.92 Å) and 1 Ir at 3.11 Å", "Rh": "6 La (3 at 2.90 and 3 at 2.95 Å) and 1 Ir at 3.14 Å", "Ir1": "6 La (3 at 2.88 and 3 at 2.93 Å) and 1 Co at 3.11 Å", "Ir2": "6 La (3 at 2.87 and 3 at 2.94 Å) and 1 Rh at 3.14 Å"}, "lowest_mixture_of_other_formulas": [{"formula": "La7Ir3", "space_group": "P6_3mc", "share_of_atoms": 0.333, "formation_energy_eV_per_atom": -0.635, "structure_is_from": "the Materials Project"}, {"formula": "La2Ir", "space_group": "Pnma", "share_of_atoms": 0.3, "formation_energy_eV_per_atom": -0.685, "structure_is_from": "Alexandria"}, {"formula": "La5Rh3", "space_group": "P-1", "share_of_atoms": 0.267, "formation_energy_eV_per_atom": -0.67, "structure_is_from": "Alexandria"}, {"formula": "Co", "share_of_atoms": 0.1}], "energy_above_that_mixture_meV_per_atom": 87}, "structure": {"cell": {"a": 7.172, "c": 19.555}, "sites": [["La", "9b", 0.0001, 0.671, 0], ["La", "9b", 0.0006, 0.3251, 0.8351], ["Co", "3a", 0, 0, 0.9251], ["Rh", "3a", 0, 0, 0.4203], ["Ir", "3a", 0, 0, 0.084], ["Ir", "3a", 0, 0, 0.5806]], "relaxed_in": "r²SCAN", "before_relaxation": {"source": "a calculated one from the Alexandria database", "space_group": "R3", "cell": {"a": 7.186, "c": 19.648}, "sites": [["La", "9b", 0, 0.6704, 0], ["La", "9b", 0.0018, 0.3259, 0.8353], ["Co", "3a", 0, 0, 0.9234], ["Rh", "3a", 0, 0, 0.4203], ["Ir", "3a", 0, 0, 0.0842], ["Ir", "3a", 0, 0, 0.5812]]}}, "notes_on_the_results": {"notes": ["No lower state came from starting with parallel or opposed spins."]}, "run_times": {"relaxation_and_ground_state": ["The learned potential PET-OMat, first guess at the structure, which DFT may not use (10 atoms): 10 s on 4 vCPUs (AMD EPYC).", "Our DFT code, r²SCAN single point, 6 runs (10 atoms): from 19 s (128 k-points, light settings) to 69 s (50 k-points, spin-polarised) on 4 vCPUs (AMD EPYC), summing to 4.7 min.", "Our DFT code, r²SCAN single point, 4 runs: from 17 s (10 atoms, 7×7×7 k-mesh) to 2.5 min (20 atoms, 64 k-points, spin-polarised, light settings) on 16 vCPUs (AMD EPYC), summing to 5.0 min.", "Our DFT code, r²SCAN relaxation (10 atoms, 162 k-points, 5 steps): 21 s on 16 vCPUs (AMD EPYC).", "Our DFT code, r²SCAN single point with band energies (10 atoms, 196 k-points, bands at 145 k-points): 33 s on 16 vCPUs (AMD EPYC).", "Our DFT code, r²SCAN single point with density of states (10 atoms, 4×4×4 k-mesh, 8×8×8 k-mesh for the density of states): 16 s on 16 vCPUs (AMD EPYC).", "Our DFT code, r²SCAN+SOC single point with density of states (10 atoms, 4×4×4 k-mesh, 8×8×8 k-mesh for the density of states): 60 s on 16 vCPUs (AMD EPYC).", "Together these used 2.2 vCPU-hours."]}}